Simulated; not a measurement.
{"formula": "FeNiRh4Al2", "space_group": "P4/mmm", "property": "electric field gradients and quadrupole couplings", "method": {"name": "r²SCAN", "program": "our DFT code", "known_error": "In our tests on 74 crystals, none a known magnet or with a U, 83 quadrupole couplings lay typically 10% from the measured ones, but small ones can be far off, and in four salts with nearly degenerate d orbitals Fe's Mössbauer splittings were mostly 1.6 to 3 times too large."}, "notes": ["The gradients are for atoms at rest. Vzz is the tensor's principal value of largest size. A coupling is the size of eQVzz/h, for the isotope's tabulated quadrupole moment Q (Stone, IAEA, INDC(NDS)-0833, 2021). A site's number counts its element's sites in the structure's order.", "The gradient at Ni is less sure than the known error says. In our repeats of gradients over 0.3 × 10²¹ V/m² that passed our other checks, our DFT code's and VASP's sizes differed by over a quarter at 17 of 48 sites of Ni and 12 of 44 of Ir, against 4% of all others.", "The gradients are those of the magnetic state, whose order, uneven filling of the orbitals or slight distortion can give a site a gradient or an asymmetry that the structure's symmetry forbids. Where it makes a site's atoms differ, the largest is given. An NQR line leaves out the hyperfine field of that order, which would split it.", "The remaining notes are on the crystal's structure and ground state.", "r²SCAN can give a metal moments that are too large, or that the real one lacks, and can choose the wrong order."], "caution": "Some of these results are doubtful; see the notes after them.", "values": {"sites": {"Fe": {"Vzz_1e21_V_per_m2": -0.49, "asymmetry": 0.0}, "Ni": {"Vzz_1e21_V_per_m2": -6.94, "asymmetry": 0.0, "isotope": "61Ni", "quadrupole_coupling_size_MHz": 27.2, "highest_NQR_line_MHz": 13.6}, "Rh": {"Vzz_1e21_V_per_m2": -1.43, "asymmetry": 0.21}, "Al1": {"Vzz_1e21_V_per_m2": -0.08, "asymmetry": 0.0, "Vzz_axis": "along c", "isotope": "27Al", "quadrupole_coupling_size_MHz": 0.281, "highest_NQR_line_MHz": 0.084}, "Al2": {"Vzz_1e21_V_per_m2": 0.16, "asymmetry": 0.0, "Vzz_axis": "along c", "isotope": "27Al", "quadrupole_coupling_size_MHz": 0.576, "highest_NQR_line_MHz": 0.173}}}, "structure": {"cell": {"a": 4.195, "c": 5.949}, "sites": [["Fe", "1a", 0, 0, 0], ["Ni", "1d", 0.5, 0.5, 0.5], ["Rh", "4i", 0, 0.5, 0.2489], ["Al", "1b", 0, 0, 0.5], ["Al", "1c", 0.5, 0.5, 0]], "relaxed_in": "r²SCAN", "starting_structure": "a calculated one from the Open Quantum Materials Database"}, "ground_state": {"method": "r²SCAN", "program": "our DFT code", "energy_above_hull_meV_per_atom": 0, "magnetic_order": "ferromagnetic"}, "notes_on_the_results": {"notes": ["By Löwdin's projections, Al1's p orbital along the axis of Vzz holds 0.80 electrons, and the two across it 0.80 each on average; Al2's p orbital along the axis of Vzz holds 0.80 electrons, and the two across it 0.81 each on average. These counts move charge from anions to cations, so they compare only between sites with like neighbours, and to about 0.03 electron. In our tests an imbalance of under 0.2 electron followed the gradient poorly.", "At Fe, Ni and Rh, a coarser mesh of k-points may change the gradient by up to a quarter, or by 0.04 × 10²¹ V/m² where it is small."]}, "run_times": {"this_property": ["Our DFT code, r²SCAN single point with electric field gradients, 2 runs (8 atoms, spin-polarised): 31 s (1,694 k-points) and 56 s (3,872 k-points) on 16 vCPUs (AMD EPYC).", "Our DFT code, r²SCAN single point (8 atoms, 810 k-points, spin-polarised): 76 s on 4 vCPUs (AMD EPYC).", "Together these used 28 vCPU-minutes."]}}